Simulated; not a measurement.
{"formula": "Zr3N4", "space_group": "I-43d", "property": "point defect", "of": {"defect": "S on N's site"}, "method": {"name": "r²SCAN supercell at one k-point, searched from several starting structures in PBEsol, corrected for its size, and set against HSE06's band edges", "program": "VASP 6.6.1, with our DFT code for the band edges and the permittivity, and pydefect 0.10.1 for the correction", "known_error": "Twenty donors' levels were 0.15 eV from measured ones on average, but the seven deeper than 0.1 eV were 0.4 off and the worst 1.4; formation energies were 0.5 eV off for Schottky and Frenkel pairs, nearly all in halides, and a like calculation of neutral oxygen vacancies was 0.8 eV off."}, "notes": ["Charges from +1 to −1 were calculated, in a supercell of 56 atoms whose images lie 9.6 Å apart. There, at one mean-value k-point, away from Γ, VASP relaxed eight defect structures with PBEsol, and then, with r²SCAN, the best at each charge that the defect held. A relaxation stops, often at its first step in the second functional, once it is predicted to gain under 4 meV more in the first or 8 meV in the second, and that gain is counted. One that runs out of steps may have up to 50 meV left. The size correction (after Kumagai and Oba) uses a static permittivity of 44.", "Only the nearest neighbours are listed, so longer bonds may be left out.", "The remaining notes are on the crystal's structure and ground state.", "The measured crystal that matches it was made under high pressure, and may be only metastable at normal pressure.", "A real form can lie above another if it is made at high pressure or temperature. DFT can also misrank two forms, as r²SCAN puts rutile above anatase, and hcp Co above bcc."], "caution": "Some of these results are doubtful; see the notes after them.", "values": {"host_band_gap_eV": 1.56, "stable_charges": [1, 0], "transition_levels": [{"charges": "+1/0", "above_valence_band_eV": 1.56, "below_conduction_band_eV": 0.0, "kind": "shallow donor"}], "formation_energy_with_fermi_level_at_valence_band_top_eV": {"+1": 2.4, "0": 3.96}, "formation_energy_with_fermi_level_in_mid_gap_eV": 3.19, "growth_for_these_energies": {"chemical_potentials_from_elements_at_0_K_eV": {"S": -1.62, "N": 0.0}, "in_equilibrium_with": ["the phases into which the crystal would decompose, in its place", "solid Zr₄N₅ from OQMD", "solid Zr₂N₂S from the Materials Project"]}}, "structure": {"cell": {"a": 6.776}, "sites": [["Zr", "12a", 0.375, 0, 0.25], ["N", "16c", 0.0647, 0.0647, 0.0647]], "relaxed_in": "r²SCAN", "starting_structure": "a measured one from the Crystallography Open Database"}, "ground_state": {"method": "r²SCAN", "program": "our DFT code", "energy_above_hull_meV_per_atom": 61, "magnetic_order": "none"}, "notes_on_the_results": {"notes": ["Aligned by the mean electrostatic potential, HSE06's valence-band top lies 0.44 eV below r²SCAN's, and its conduction-band bottom 0.12 eV above r²SCAN's, whose gap is 1.01 eV with the supercell's settings. Unless it is said below, a deep level stays put while those edges move, so its depth changes by that edge's shift.", "The level (+1/0) is shallow: no deeper state of its electron was found by a search that began in PBEsol, and a hydrogen-like model with a calculated band mass of 0.43 free-electron masses binds it by under 0.01 eV.", "At a charge of +1, it has 6 Zr at 2.46 to 2.53 Å and 4 N at 2.65 to 2.87 Å, where N had 6 Zr at 2.22 to 2.49 Å and 4 N at 2.66 to 2.93 Å.", "By these energies the crystal can't form from N₂ at 1000 K and 1 bar (−1.03 eV for N), so, of the growths that its competing phases allow, the one that needs the least of that gas is taken, whether or not it is the best. These energies put the crystal 32 meV per atom above its competing phases of other formulas, so it is taken as level with them, which narrows the chemical potentials' range or fixes them.", "At a charge of −1 the extra electrons spread widely from each of the search's usual starting structures that settled in PBEsol, whose conduction band lies too low. So four distorted starting structures were relaxed again at a k-point where that band lies 0.39 eV higher. None gave a settled structure with those electrons localised in the gap. A DX centre isn't ruled out.", "The remaining notes are on the crystal's structure and ground state.", "The crystal lies 61 meV per atom above another structure of this formula, one from the Materials Project in space group Pnma.", "At its size, the gap in r²SCAN is typically 20 to 40% too narrow, by our tests, and can be under half the real one."]}, "run_times": {"this_property": ["Our DFT code, r²SCAN single point (14 atoms, 4×4×4 k-mesh): 8 s on 4 vCPUs (AMD EPYC).", "Our DFT code, HSE06 single point with band energies (14 atoms, 5×5×5 k-mesh, bands at 1 k-point): 42 s on 16 vCPUs (AMD EPYC).", "Our DFT code, r²SCAN single point with band energies (14 atoms, 5×5×5 k-mesh, bands at 4 k-points): 7 s on 4 vCPUs (AMD EPYC).", "Our DFT code, r²SCAN DFPT Γ-point phonons, permittivity and Born charges with their ground state (14 atoms, 6×6×6 k-mesh, further k-points of its own for the field's response): 42 s on 16 vCPUs (AMD EPYC).", "pydefect, finite-size charge corrections, 7 runs: 2 to 3 s each on 4 vCPUs, summing to 15 s.", "Its runs, timed or not, include those on the perfect crystal, and any on an element, but not those behind its hull of competing phases."]}}